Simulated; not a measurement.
{"what": "Modifying a surface, as before an etch: added Cl, on bare TiN(100)", "coverage": "6 Cl atoms in the cell, which is 8.4 per nm², or 3/4 for each (1×1) cell of the unreconstructed face", "series": "The coverage changes, through 1, 2, 4, 6, 8 and 12 in the cell.", "method": "Plane-wave PAW DFT in our DFT code, with a smooth cutoff centred on 570 eV, a shifted 4×4 mesh, a dipole correction, and Gaussian smearing of 0.2 eV, extrapolated to zero. Slabs and gases were relaxed in r²SCAN+rVV10. RPBE and rev-vdW-DF2 are single points on the r²SCAN+rVV10 structures and lattice, and of those only rev-vdW-DF2 has dispersion. The cell keeps the untreated lattice, so a modified layer can be strained. Energies have no zero-point, thermal or spin–orbit terms, and none is a barrier. Each slab's energy had a search for lower electronic states, spin-polarised ones included. Each gas is the lowest of a few shapes, in each functional's own lowest spin, which needn't be the measured ground state.", "starting_surface": "Ti₃₂N₃₂, over 71.4 Å². The slab was cut from the bulk crystal, with 4 atomic layers. The lowest 2 are held at the bulk's places.", "search": "Basin hopping with short anneals, on the learned potentials PET-MAD-XS and PET-MAD-S (1.6), which have no spin, tried 6,314 structures, with the added atoms on the surface, in its bonds and beneath it. The lowest structures with other added elements were also tried here, first on a learned potential. The surface's own atoms could move, but none was added or lost. A structure didn't count if a molecule had come off, if two like added atoms had bonded, if one lay among the held atoms, or if it stood over 6 Å above the starting top. DFT calculated 12 of them and relaxed 2, with PET-MAD-S choosing the optimiser's steps. DFT ranked them without spin, apart from the few that had a search for lower states, and then tried 8 of the others again with spin. The lowest in this cell needn't be the real surface's form, nor one that it can reach.", "known_errors": "This surface's values haven't been checked against measurements. On elemental metals, r²SCAN+rVV10 overbound 14 measured adatoms by a mean 12% of their bonds (0.41 eV), and RPBE erred by 5%. Against nine measured enthalpies of reactions among main-group gases, the bare electronic energies were off by a mean 2% (0.16 eV) in r²SCAN+rVV10, 8% in RPBE, 5% in rev-vdW-DF2 and 2% in HSE06. Against four of tungsten's fluorides, which also lack spin–orbit coupling, r²SCAN+rVV10 overbound by a mean 7% (0.9 eV). Removal energies haven't been checked against measurements, and aren't etch rates. They can jump by several eV between coverages, with how well the hole heals. Of about 1,600 whose remaining atoms another calculation also reached, a fifth were over 10% lower with the rest in its lowest known form. RPBE's removal energies can be far below the others'. In one test each on Si, TiN and HfO₂, relaxing the slabs in RPBE at its own volume raised them by 1, 5 and 19% (up to 0.65 eV), which closed under a fifth of that difference. A second search, twice as hard and from another seed, ended over 0.05 eV a cell above or below the first in 3 of 78 plain overlayers, and in 33 of 76 rebuilt layers. Those 33 differed by a median 3% of the mean reaction energy (0.04 eV), and four by over 10%. On the same structures and one k-point, VASP differed from our DFT code by a mean 0.7% in both 173 reaction energies (0.01 eV) and 100 removal energies (0.03 eV). We relaxed six structures on this face again in r²SCAN+rVV10, on a slab with two more free layers. That raised their mean reaction energies by 1 to 5% (0.05 to 0.13 eV), and moved their changes of the work function by at most 4%.", "lowest_structure_in_r²SCAN+rVV10": "The added atoms lie on the surface, and break none of its back bonds.", "reaction_energies_eV (negative is downhill)": [{"reaction": "1/2 Cl₂(g) → Cl(surface)", "mean_from_the_starting_surface": {"r²SCAN+rVV10": -2.33, "RPBE": -1.63, "rev-vdW-DF2": -2.05}, "methods_on_its_sign": "they agree", "mean_from_4_to_6_in_the_cell": {"r²SCAN+rVV10": -1.79, "RPBE": -0.91, "rev-vdW-DF2": -1.56}}, {"reaction": "Cl(g) → Cl(surface)", "mean_from_the_starting_surface": {"r²SCAN+rVV10": -3.64, "RPBE": -2.92, "rev-vdW-DF2": -3.47}, "methods_on_its_sign": "they agree"}, {"reaction": "HCl(g) → Cl(surface) + 1/2 H₂(g)", "mean_from_the_starting_surface": {"r²SCAN+rVV10": -1.37, "RPBE": -0.72, "rev-vdW-DF2": -1.19}, "methods_on_its_sign": "they agree"}], "taking_off_an_atom": {"about": "The energy to take one atom of the surface into the gas, alone or with ligands from within 5 Å. PET-MAD-S ranked up to 12 unlike atoms that have enough within that reach, mostly with only their own and the nearest others, and DFT relaxed what the easiest of those left behind. That had no further search, so each value is an upper bound on its reaction's energy in this cell. A lone atom was taken from a modified site. Bonds and moves are net changes, since a like atom can drop into the hole. Only these products were tried.", "from_this_surface": [{"leaves_as": "TiCl(g)", "its_unpaired_electrons_in_r²SCAN+rVV10": 3, "energy_eV": {"r²SCAN+rVV10": 7.09, "RPBE": 5.62, "rev-vdW-DF2": 7.5}, "methods_on_the_sign": "they agree", "bonds_cut": {"Ti–N": 5}, "its_ligands": "It had 1 of its 1 ligand already.", "atoms_tried": 3, "largest_move_of_the_rest_Å": 0.36}, {"leaves_as": "TiCl₄(g)", "its_unpaired_electrons_in_r²SCAN+rVV10": 0, "energy_eV": {"r²SCAN+rVV10": 3.43, "RPBE": 0.54, "rev-vdW-DF2": 3.14}, "methods_on_the_sign": "they agree", "bonds_cut": {"Ti–N": 5, "Ti–Cl": 3}, "its_ligands": "It had 1 of its 4 ligands, and took 3 from other atoms.", "atoms_tried": 3, "largest_move_of_the_rest_Å": 0.45}], "from_the_starting_surface": [{"leaves_as": "Ti(g)", "its_unpaired_electrons_in_r²SCAN+rVV10": 4, "energy_eV": {"r²SCAN+rVV10": 8.52, "RPBE": 8.07, "rev-vdW-DF2": 9.17}, "methods_on_the_sign": "they agree", "bonds_cut": {"Ti–N": 5}, "atoms_tried": 1, "largest_move_of_the_rest_Å": 0.13}]}, "the_modified_layer": {"about": "All in r²SCAN+rVV10, as means over each group. For the surface's own atoms, two numbers are the values before and after the modification. Bonds are judged by distance. A back bond joins two of the starting surface's atoms, other than H and terminal groups, and counts as broken once it's 25% longer or another atom has gone into it. ICOHP (more negative for a stronger covalent bond, and not a bond energy) and the bond order ICOBI come from our DFT code's own, still provisional projection, and compare only between bonds of the same elements. Bader's charges are left out where their basins are in doubt. Löwdin's depend on the projection, and show only trends.", "added_atoms": [{"atoms": "6 Cl, bonded to 1 Ti", "height_over_those_Å": 2.19, "Bader_charge_e": -0.5, "Löwdin_charge_e": -0.22, "Cl–Ti": {"length_Å": 2.21, "ICOHP_eV": -5.06, "ICOBI": 1.05}}], "lowest_and_highest_added_atom_over_the_starting_top_Å": [2.34, 2.35], "mean_distance_to_the_nearest_like_added_atom_Å": {"Cl": 3.3}, "the_surface's_atoms": [{"atoms": "6 Ti, bonded to 1 Cl of the added atoms", "rise_Å": 0.31, "Bader_charge_e": [1.84, 2.0], "change_of_Löwdin_charge_e": 0.09, "back_bonds_an_atom": {"before": 5.0, "kept": 5.0}, "kept_back_bonds": {"to": "N", "length_Å": [2.092, 2.159], "ICOHP_eV": [-3.52, -3.0], "ICOBI": [0.578, 0.477]}}], "broken_back_bonds_in_the_cell": 0}, "levels_eV": {"work_function_before_and_after": {"r²SCAN+rVV10": [2.8, 6.13], "RPBE": [2.63, 5.89], "rev-vdW-DF2": [3.19, 6.16]}, "its_change": {"r²SCAN+rVV10": 3.33, "RPBE": 3.25, "rev-vdW-DF2": 2.98}}, "other_structures": {"others_that_r²SCAN+rVV10_relaxed_to_within_0.01_to_0.2_eV_a_cell": 0, "some_with_other_sites_or_bonds (which needn't be the next lowest)": [{"r²SCAN+rVV10_energy_above_this_one_eV_a_cell": 0.38, "added_atoms": "4 Cl bonded to 1 Ti; 2 Cl bonded to 2 Ti. Broken bonds of the surface's own: 1."}]}, "structure": {"about": "Relaxed in r²SCAN+rVV10, in Cartesian Å, and without its 32 deepest atoms.", "cell": [[8.449, 0.0, 0.0], [0.0, 8.449, 0.0], [0.0, 0.0, 26.0]], "added": ["Cl 4.22 4.22 10.74", "Cl 8.45 4.22 10.74", "Cl 6.34 6.76 10.72", "Cl 2.11 6.76 10.72", "Cl 6.34 1.69 10.72", "Cl 2.11 1.69 10.72"], "others": ["Ti 0.00 4.22 8.55", "Ti 4.22 4.22 8.55", "Ti 2.11 6.39 8.53", "Ti 6.34 6.39 8.53", "Ti 6.34 2.06 8.53", "Ti 2.11 2.06 8.53", "N 2.11 4.22 8.30", "N 6.34 4.22 8.30", "N 4.22 2.11 8.28", "N 0.00 2.11 8.28", "N 4.22 6.34 8.28", "N 0.00 6.34 8.28", "Ti 0.00 0.00 8.22", "Ti 4.22 0.00 8.22", "N 2.11 0.00 8.22", "N 6.34 0.00 8.22", "N 0.00 4.22 6.27", "N 4.22 4.22 6.27", "N 2.11 6.34 6.26", "N 6.34 6.34 6.26", "N 2.11 2.11 6.26", "N 6.34 2.11 6.26", "Ti 6.34 4.22 6.25", "Ti 2.11 4.22 6.25", "N 0.00 0.00 6.25", "N 4.22 0.00 6.25", "Ti 0.00 6.28 6.22", "Ti 4.22 6.28 6.22", "Ti 0.00 2.16 6.22", "Ti 4.22 2.16 6.22", "Ti 6.34 0.00 6.20", "Ti 2.11 0.00 6.20"]}, "run_times": ["r²SCAN+rVV10 relaxation of the starting surface in our DFT code, with other functionals' single points (64 atoms): 906 s on 16 vCPUs (AMD EPYC).", "r²SCAN+rVV10 relaxations of a gas in our DFT code, with other functionals' single points, 7 runs (1 to 5 atoms): 29 to 2,824 s each on 8 vCPUs (AMD EPYC).", "relaxations with the treatment undone, on the learned potential PET-MAD-S (1.6): 18 s on 32 vCPUs (AMD EPYC).", "r²SCAN+rVV10 relaxations of the surfaces that products leave behind, in our DFT code, with other functionals' single points, 2 runs (63 to 65 atoms): 399 to 1,348 s each on 32 vCPUs (AMD EPYC).", "basin hopping on the learned potentials PET-MAD-XS and PET-MAD-S (1.6), 2 runs (70 atoms): 771 to 988 s each on 16 vCPUs (AMD EPYC).", "r²SCAN+rVV10 relaxations of a coverage's candidates in our DFT code, with other functionals' single points, 2 runs (70 atoms): 1,369 to 3,219 s each on 32 vCPUs (AMD EPYC, Intel Xeon).", "relaxations with a learned potential, and not DFT (70 atoms): 1 s on one shared H100.", "a look for atoms to remove, on the learned potential PET-MAD-S (1.6): 21 s on 32 vCPUs (AMD EPYC 9755)."]}